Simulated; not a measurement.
{"formula": "Sr8PtAgAu2", "space_group": "P2/m", "property": "relaxed structure and formation energy", "method": {"name": "r²SCAN", "program": "our DFT code", "known_error": "On alloys and other crystals with few anions or none in our tests, it missed measured formation enthalpies by 0.05 eV per atom and volumes by 1.5% on average. Its competing phases and elements may have used any of our builds. Put on one zero, their energies agreed within 0.13 meV per atom in nine of ten, but about one magnetic run in fifty ended in another state."}, "notes": ["A learned potential took the relaxation's first steps, and DFT finished it. No distortion of lower symmetry was looked for, except any that an order of spins or orbitals brings, so the crystal may be unstable against one.", "The values with spin–orbit coupling rest on a further run, with no atom moved. All the others leave it out. In our tests on six compounds, our DFT code and VASP differed by 0.01 eV per atom on average in the coupling's effect on the formation energy.", "The hull is built from a list of measured and predicted phases of these elements, in the same method. Most of those were relaxed by a learned potential and then loosely by DFT, which in a few left the potential's cell as it was.", "In our tests the cohesive energies of 22 transition metals missed by 0.4 eV per atom on average, and a compound carries its elements' errors in proportion.", "The states at the Fermi level are averaged over about 0.1 eV.", "A label such as Sr1 counts that element's sites, in the structure's order.", "The formation energy is relative to fcc Sr (ferromagnetic in r²SCAN, unlike the real metal; the moments lower that metal by about 8 meV per Sr atom), fcc Pt, fcc Ag and fcc Au.", "Our list of phases has no other structure of this formula, so none was compared."], "values": {"formation_energy_eV_per_atom": -0.513, "energy_above_hull_meV_per_atom": 21, "cohesive_energy_eV_per_atom": 2.99, "band_gap_eV": 0.0, "states_at_fermi_level_per_eV_per_atom": 0.51, "unenhanced_sommerfeld_coefficient_mJ_per_K2_per_mol_of_atoms": 1.2, "density_g_per_cm3": 4.69, "volume_Å3_per_atom": 41.25, "magnetic_order": "none", "formation_energy_with_spin_orbit_eV_per_atom": -0.5, "band_gap_with_spin_orbit_eV": 0.0, "states_at_fermi_level_with_spin_orbit_per_eV_per_atom": 0.51, "dimensions_of_bonding": 3, "is_polar": false, "nearest_neighbours_Å": {"Sr–Pt": 3.01, "Sr–Au": 3.11, "Sr–Ag": 3.19}, "neighbours": {"Sr1": "1 Pt at 3.04 Å and 2 Au at 3.15 Å", "Sr2": "2 Au at 3.11 Å and 1 Ag at 3.19 Å", "Sr3": "1 Pt at 3.01 Å, 1 Au at 3.14 Å and 1 Ag at 3.19 Å", "Pt": "6 Sr (4 at 3.01 and 2 at 3.04 Å) [octahedron]", "Ag": "6 Sr at 3.19 Å [octahedron, angles 83 to 97°]", "Au": "6 Sr (2 at 3.11, 2 at 3.14 and 2 at 3.15 Å) [octahedron, angles 83 to 93°]"}, "lowest_mixture_of_other_formulas": [{"formula": "Sr2Au", "space_group": "Pbca", "share_of_atoms": 0.5, "formation_energy_eV_per_atom": -0.59, "structure_is_by_analogy": true}, {"formula": "Sr3Pt", "space_group": "P6_322", "share_of_atoms": 0.333, "formation_energy_eV_per_atom": -0.571, "structure_is_from": "OQMD"}, {"formula": "SrAg", "space_group": "Pnma", "share_of_atoms": 0.167, "formation_energy_eV_per_atom": -0.289, "structure_is_from": "the Materials Project"}], "energy_above_that_mixture_meV_per_atom": 21}, "structure": {"cell": {"a": 7.256, "b": 9.106, "c": 7.492, "beta": 90.18}, "sites": [["Sr", "2m", 0.2603, 0, 0.6835], ["Sr", "2n", 0.2734, 0.5, 0.6675], ["Sr", "4o", 0.2291, 0.2366, 0.1731], ["Pt", "1a", 0, 0, 0], ["Ag", "1b", 0, 0.5, 0], ["Au", "2l", 0.5, 0.2446, 0.5]], "relaxed_in": "r²SCAN", "before_relaxation": {"source": "a calculated one from the Alexandria database", "space_group": "P2/m", "cell": {"a": 7.251, "b": 9.133, "c": 7.534, "beta": 90.18}, "sites": [["Sr", "2m", 0.2544, 0, 0.6804], ["Sr", "2n", 0.2673, 0.5, 0.6636], ["Sr", "4o", 0.2337, 0.2362, 0.1688], ["Pt", "1a", 0, 0, 0], ["Ag", "1b", 0, 0.5, 0], ["Au", "2l", 0.5, 0.2446, 0.5]]}}, "notes_on_the_results": {"notes": ["No lower state came from starting with parallel spins."]}, "run_times": {"relaxation_and_ground_state": ["The learned potential PET-MAD, first guess at the structure, which DFT may not use (12 atoms): 12 s on 4 vCPUs (AMD EPYC).", "Our DFT code, r²SCAN single point, 2 runs (12 atoms): 18 s (72 k-points, light settings) and 56 s (24 k-points, spin-polarised) on 4 vCPUs (AMD EPYC).", "Our DFT code, r²SCAN single point, 2 runs (12 atoms, 72 k-points, spin-polarised, light settings): 13 to 16 s each on 16 vCPUs (AMD EPYC).", "Our DFT code, r²SCAN relaxation, 2 runs (12 atoms): 21 s (200 k-points, 3 steps) and 23 s (72 k-points, 5 steps) on 16 vCPUs (AMD EPYC).", "Our DFT code, r²SCAN single point with band energies (12 atoms, 96 k-points, bands at 174 k-points): 24 s on 16 vCPUs (AMD EPYC).", "Our DFT code, r²SCAN single point with density of states (12 atoms, 48 k-points, 384-point k-mesh for the density of states): 19 s on 16 vCPUs (AMD EPYC).", "Our DFT code, r²SCAN+SOC single point with density of states (12 atoms, 48 k-points, 384-point k-mesh for the density of states): 74 s on 16 vCPUs (AMD EPYC).", "Together these used 56 vCPU-minutes."]}}